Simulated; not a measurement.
{"formula": "Pd12GaSn3", "space_group": "P4/mmm", "property": "orbital make-up of the electronic states", "method": {"name": "r²SCAN, with Löwdin's projections of the states", "program": "our DFT code", "known_error": "In our tests on 61 crystals, our DFT code and VASP agreed within 0.05 eV on a centre and 1 point on a share nine times in ten, but another choice of orbitals often changes a share by 10 to 60% of itself, and typically moves a centre by 0.1 eV, or by 0.3 for an early metal's d and 0.7 for a metal's p."}, "notes": ["Our DFT code projects the states on free atoms' orbitals, made orthogonal by Löwdin's method, and our own script averages over energy, so counts and shares are approximate.", "A shell's centre is the mean energy of the middle 80% of its filled states, over all its element's atoms, and its marks are the means around their 10% and 90% points. Its count includes its share of the bonds, so a formally empty shell has one too.", "Energies are from the Fermi level, and states are counted down to −12 eV, or −17 for Ga 4s, Ga 4p, Sn 5s and Sn 5p. A shell may have gaps between its marks, so its centre is a mean and needn't be a level. Weight in a distant band can pull a mark far out, and the centre too.", "Densities of states are of both spins, and are converged to about 5%, except beside narrow peaks and in dips. Those at the Fermi level are averaged over about 0.1 eV, so beside a steep edge they take in its tail.", "The rest of the states lies in shells that aren't named, such as most elements' outer s, or in no orbital, as between the atoms. Most metals' empty p shells aren't projected on, so their neighbours' counts and shares take in part of that weight.", "These states are calculated without spin–orbit coupling, which would split Sn 5p."], "structure": {"cell": {"a": 3.986, "c": 15.79}, "sites": [["Pd", "1a", 0, 0, 0], ["Pd", "1b", 0, 0, 0.5], ["Pd", "2g", 0, 0, 0.2463], ["Pd", "4i", 0, 0.5, 0.1185], ["Pd", "4i", 0, 0.5, 0.3729], ["Ga", "1c", 0.5, 0.5, 0], ["Sn", "1d", 0.5, 0.5, 0.5], ["Sn", "2h", 0.5, 0.5, 0.2441]], "relaxed_in": "r²SCAN", "starting_structure": "a calculated one from the Alexandria database"}, "values": {"filled_shells": {"Pd 4d": {"electrons_per_atom": 9.3, "centre_eV": -2.65, "lower_mark_eV": -4.6, "upper_mark_eV": -0.8}, "Ga 4s": {"electrons_per_atom": 1.2, "centre_eV": -6.21, "lower_mark_eV": -8.0, "upper_mark_eV": -0.5}, "Ga 4p": {"electrons_per_atom": 1.9, "centre_eV": -3.76, "lower_mark_eV": -5.7, "upper_mark_eV": -1.3}, "Sn 5s": {"electrons_per_atom": 1.4, "centre_eV": -7.48, "lower_mark_eV": -9.4, "upper_mark_eV": -0.7}, "Sn 5p": {"electrons_per_atom": 2.4, "centre_eV": -4.16, "lower_mark_eV": -5.7, "upper_mark_eV": -1.4}}, "states_at_the_fermi_level_per_eV_per_atom": 0.59, "mean_states_per_eV_per_atom_in_ranges_from_the_fermi_level": {"−1.5 to 0 eV": 1.24, "−0.3 to 0 eV": 0.83, "0 to 0.3 eV": 0.26, "0 to 1.5 eV": 0.29}, "shares_at_the_fermi_level_percent": {"Pd 4d": 75, "Sn 5p": 7, "Sn 5s": 5, "Ga 4s": 2, "Ga 4p": 2, "the rest": 9}, "states_at_the_fermi_level_per_eV_per_atom_of_its_element": {"Pd 4d": 0.59, "Ga 4s": 0.21, "Ga 4p": 0.17, "Sn 5s": 0.14, "Sn 5p": 0.21}}, "ground_state": {"method": "r²SCAN", "program": "our DFT code", "energy_above_hull_meV_per_atom": 20, "magnetic_order": "none"}, "notes_on_the_results": {"notes": ["Within 1.5 eV of the Fermi level the density of states, per eV and atom and averaged over about 0.1 eV, is highest (1.86) at −1.25 eV. Within 1.5 eV of the Fermi level it is lowest (0.059) at +0.40 eV."]}, "run_times": {"this_property": ["Our DFT code, r²SCAN single point with density of states (16 atoms, 243 k-points, 1,445-point k-mesh for the density of states): 35 s on 16 vCPUs (Intel Xeon)."]}}